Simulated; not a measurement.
{"fragment": "Ir(acac)(CO)2", "formula": "IrC7H7O4", "covered_by": "acac*, 4 in the cell, or 2.5 a nm²", "abbreviations": {"acac": "acetylacetonate, C5H7O2"}, "face": "Ir(111)", "about": "Part of a network of reactions for the thermal atomic layer deposition of Ir on itself. The slab was cut from the crystal at rev-vdW-DF2's lattice (a = 3.859 Å), and is 11.1 Å thick, with its lowest 67% of atoms held. In rev-vdW-DF2's tests of this slab with Cl, CO and an adatom, a finer k-mesh than the energies' moved an energy of adsorption by up to 0.02 eV (1.0%), a wider cell (where the site was the same) by 0.05 eV (2.3%), and more held layers by 0.06 eV (2.9%), where the percentages are of those energies' mean size.", "method": "Plane-wave PAW DFT in our DFT code. rev-vdW-DF2 made the structures and vibrations, from starts that learned potentials proposed, and r²SCAN+rVV10, optB88-vdW and RPBE are single points on those structures. optB88-vdW is close kin to rev-vdW-DF2, so their agreement shows little. RPBE has no dispersion, so it binds large fragments too weakly, to the slab and to each other. A star marks what is adsorbed. Energies are electronic, with no zero-point energy unless they say so. PET-MAD ran with D3 dispersion. The slab is Ir150, with its lowest 100 atoms held, in a cell of 1.61 nm² by 32.5 Å, with a dipole correction. Its k-mesh is 2×2 shifted for structures and 3×3 shifted for energies, which are extrapolated from a Gaussian smearing of 0.2 eV. Each energy had a search for lower electronic states. rev-vdW-DF2's also tested for a magnet, and the other methods have spin only where it found one. In a bond or a structure the slab's atoms are marked (s) and the layer's (l), and z is from the slab's highest atom under the layer alone. Atoms count as bonded within 1.22 times the sum of their covalent radii plus 0.1 Å, and hollows of different stacking aren't told apart. Wavenumbers are with the slab held still, so by the reduced mass the stretch of a bond to one of its atoms is too low, by up to about half where that atom is much the lighter. The layer is held still too, so the stretch of a heavy atom's bond to one of its light atoms can be several times too low. The layer's copies are spectators, and whatever the equation names is added to them. Every structure has that same count, which stay whole on the slab but are arranged anew, and its energy is taken against the layer alone, as its own search arranged it, which needn't be the lowest way. What is added can squeeze the spectators into the rest of a small cell, which can cost more than on a wide face at this coverage. Only a metal atom that is added, bare or in a complex, may bond to spectators, and not if one of its ligands is their like. Any other bond to one counts as another species, and so as another step. Whether such a layer would form, or last at a process's temperature, isn't tested here.", "the_layer_alone_in_rev-vdW-DF2": {"copies_by_their_bonds": {"C to 1 Ir (×2); O to 1 Ir (×2)": 3, "C to 1 Ir; O to 1 Ir (×2)": 1}}, "known_errors": ["Against 9 binding energies of H, O and small molecules on Ru, Rh and Ir, derived from measurements, the mean absolute error was 0.33 eV (29% of the mean size) in rev-vdW-DF2, 0.49 (43%) in r²SCAN+rVV10, 0.33 (29%) in optB88-vdW and 0.29 (25%) in RPBE. In rev-vdW-DF2, all of them were too strong. RPBE's error is mostly that of NH₃ and two alkanes, which it binds too weakly or not at all. In rev-vdW-DF2, 7 differences between them of over 0.2 eV (0.61 on average) were 25% off, and 100% had the right sign. So rev-vdW-DF2 missed our pass mark (0.2 eV and 25%, with differences under 50% off and 85% right in sign). Trends between faces are barely tested. No measured case had a halogen, a precursor or a large ligand, or was on Mo or a compound.", "In all 26 whole reactions that were checked against tabulated enthalpies (of metal halides, carbonyls and RuO₄), all four methods put the way from the gaseous precursor to the film too far uphill, by a mean 1.6 to 1.9 eV a molecule (47% to 57% of the mean size). Their spread doesn't show this error, and how it's shared among the steps is unknown.", "That check is of clean faces. Among spectators only two values were checked, water's binding among O on Ru and CO's barrier to burning among O on Rh (with 0.44 of a layer, against the measured 0.5), and the mean absolute error was 0.18 eV (20% of the mean size) in rev-vdW-DF2, 0.33 (37%) in r²SCAN+rVV10, 0.18 (21%) in optB88-vdW and 0.27 (30%) in RPBE. These are too few for a pass.", "A lower arrangement may exist. A fragment that is no step's reactant has seldom had such a start.", "Of 161 random states and tops on covered faces, a search twice as long from another seed found one lower by over 0.1 eV for 29 (18%), by 1.12 eV at most, and only a higher one for 25. It found one for 1 of the 2 that had none.", "In 14 random cases with no spin in the narrower cells, VASP's r²SCAN+rVV10 gave the saddles' heights over their two ends within 0.008 eV of this program's on average (1.0% of their mean size), and 0.04 eV at worst."], "search": "The learned potential PET-MAD relaxed 56 starts, and then 64 changes to the lowest. The starts brought the free molecule down onto the layer or into a hole in it, or took its poses from the clean face, so a lower form may lie behind a barrier. Some were set aside, as two spectators came within bonding distance (4 starts). Another learned potential relaxed the lowest again. DFT relaxed 4 of the proposed structures.", "reaction": "Ir(acac)(CO)2(g) → Ir(acac)(CO)2*", "its_energy_eV": {"covered": {"rev-vdW-DF2": -1.48, "r²SCAN+rVV10": -2.08, "optB88-vdW": -1.68, "RPBE": 1.49, "range": "3.57 eV, 212% of their mean size (0.60 eV without RPBE)", "signs": "differ, but only by RPBE's"}, "clean": {"rev-vdW-DF2": -2.99, "r²SCAN+rVV10": -3.57, "optB88-vdW": -3.0, "RPBE": -0.96}}, "rise_from_the_clean_face_eV": {"rev-vdW-DF2": 1.51, "r²SCAN+rVV10": 1.49, "optB88-vdW": 1.31, "RPBE": 2.45, "range": "1.14 eV, 67% of their mean size (0.20 eV without RPBE)", "signs": "agree"}, "entrance": {"about": "A rough estimate of what it costs to get through the layer. PET-MAD pressed the molecule through the layer onto the slab and lifted it off in several ways, and DFT relaxed only the highest point of the lowest one or two, with the height of its centre held and springs that keep its bonds from stretching far, which can raise it. A point whose layer then moved by over 0.8 Å is passed over, so the easiest way in may be lower. It lay 2.8 Å from the slab. That is no saddle, it includes any rearranging of the layer, and the factor has no entropy. In rev-vdW-DF2 it takes 1.0 eV/Å to hold it there, so it's on a steep slope, and the top lies elsewhere. The layer moved by up to 0.5 Å in that relaxation, so a point further in may lie higher.", "above_the_free_molecule_eV": {"rev-vdW-DF2": 0.91, "r²SCAN+rVV10": 0.47, "optB88-vdW": 0.76, "RPBE": 4.06, "range": "3.59 eV, 232% of their mean size (0.44 eV without RPBE)", "signs": "agree"}, "°C": [200, 300, 400], "log10_Boltzmann_factor": {"rev-vdW-DF2": [-9.7, -8.0, -6.8], "r²SCAN+rVV10": [-5.0, -4.1, -3.5], "optB88-vdW": [-8.1, -6.7, -5.7], "RPBE": [-43.2, -35.7, -30.4], "range": [38.2, 31.6, 26.9], "range_without_RPBE": [4.7, 3.9, 3.3]}}, "in_rev-vdW-DF2": {"bonded": "Ir to 3 Ir; C to 1 Ir (×2)", "bonded_on_the_clean_face": "Ir to 3 Ir; C to 1 Ir (×2)", "bonds_to_the_slab_Å": {"Ir1–Ir(s)": [2.61, 2.73, 2.77], "C16–Ir(s)": [1.92], "C18–Ir(s)": [1.95]}, "own_bonds_Å": {"C2–C6": 1.51, "Ir1–O7": 2.07, "C6–O7": 1.29, "C6–C8": 1.4, "C8–C10": 1.4, "C10–C11": 1.5, "Ir1–O15": 2.07, "C10–O15": 1.28, "Ir1–C16": 2.03, "C16–O17": 1.2, "Ir1–C18": 2.05, "C18–O19": 1.19}, "bader_charge_e": -0.47, "bader_charges_e": {"Ir1": 0.71, "C2": 0.02, "C6": 0.74, "O7": -1.06, "C8": -0.05, "C10": 0.76, "C11": 0.02, "O15": -1.07, "C16": 0.79, "O17": -1.13, "C18": 0.77, "O19": -1.11}, "work_function_eV": {"the_layer_alone": 3.68, "with_it": 3.3}, "wavenumbers_cm-1": "55 73 77 82 98 107 112 118 155 162 172 187 200 221 227 245 256 259 413 421 428 449 471 494 515 530 564 585 640 671 763 927 937 1000 1008 1015 1016 1178 1261 1339 1342 1379 1412 1418 1424 1437 1513 1529 1736 1751 2942 2947 3003 3014 3041 3053 3099", "to_the_nearest_spectators_Å": ["H3–H(l) 2.11", "O17–H(l) 2.34", "C18–H(l) 2.40"], "structure_Å": "Ir1 0.00 0.00 2.18; C2 2.71 -0.50 5.54; H3 3.41 -1.18 5.03; H4 3.26 0.18 6.20; H5 2.05 -1.13 6.16; C6 1.87 0.24 4.53; O7 1.45 -0.51 3.57; C8 1.57 1.58 4.74; H9 2.03 2.07 5.60; C10 0.67 2.34 3.98; C11 0.34 3.76 4.36; H12 -0.68 3.77 4.78; H13 0.33 4.39 3.46; H14 1.03 4.16 5.11; O15 0.01 1.91 2.97; C16 -1.98 0.44 2.01; O17 -2.73 0.52 2.93; C18 -0.14 -2.04 2.07; O19 -0.10 -2.81 2.98; Ir(s) -1.68 0.59 0.11; Ir(s) -0.24 -1.86 0.14; Ir(s) 1.09 0.57 -0.12; H(l) 4.31 -1.48 3.15; H(l) -3.87 2.29 3.96; H(l) -2.47 -2.21 2.62"}, "run_times": ["a search for a fragment's layers with the learned potential PET-MAD (276 atoms): 7,503 s on 16 vCPUs (AMD EPYC).", "anneals by molecular dynamics, and relaxations with a learned potential, and not DFT (206 atoms): 128 s on one shared H100.", "relaxations with a learned potential, and not DFT, 2 runs (206 to 225 atoms): 2 to 3 s each on one shared H100.", "rev-vdW-DF2 relaxation of a slab in our DFT code, 8 runs (206 to 225 atoms): 404 to 1,287 s each on 16 vCPUs (AMD EPYC, Intel Xeon).", "rev-vdW-DF2 single point on a slab in our DFT code, with a search for lower electronic states, 3 runs (206 to 225 atoms): 958 to 1,385 s each on 32 vCPUs (AMD EPYC, Intel Xeon).", "a search for a fragment's poses with the learned potential PET-MAD (169 atoms): 3,458 s on 16 vCPUs (AMD EPYC).", "a search for a fragment's poses among spectators with the learned potential PET-MAD (225 atoms): 4,028 s on 16 vCPUs (Intel Xeon).", "r²SCAN+rVV10 single point on a slab in our DFT code, with a search for lower electronic states, 4 runs (206 to 225 atoms): 418 to 1,487 s each on 32 vCPUs (AMD EPYC, Intel Xeon).", "optB88-vdW single point on a slab in our DFT code, with a search for lower electronic states, 4 runs (206 to 225 atoms): 156 to 308 s each on 32 vCPUs (AMD EPYC, Intel Xeon).", "RPBE single point on a slab in our DFT code, with a search for lower electronic states, 4 runs (206 to 225 atoms): 145 to 401 s each on 32 vCPUs (AMD EPYC, Intel Xeon).", "rev-vdW-DF2 single point on a slab in our DFT code, with a search for lower electronic states, 2 runs (206 atoms): 108 to 206 s each on 16 vCPUs (AMD EPYC, Intel Xeon).", "a run of our DFT code that needed more memory (225 atoms): 1,156 s on 32 vCPUs (AMD EPYC).", "rev-vdW-DF2 single point on a slab in our DFT code, with a search for lower electronic states (225 atoms): 1,024 s on 60 vCPUs (AMD EPYC).", "rev-vdW-DF2 force constants of an adsorbate by finite differences in our DFT code, 4 runs (225 atoms): 2,080 to 6,204 s each on 16 vCPUs (AMD EPYC, Intel Xeon).", "rev-vdW-DF2 relaxation with a molecule's height held in our DFT code, with the learned potential PET-MAD choosing the steps (225 atoms): 921 s on 16 vCPUs (AMD EPYC)."]}